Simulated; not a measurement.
{"formula": "Sr3(BO3)P", "space_group": "P6_3/mmc", "property": "band gap under pressure", "method": {"name": "r²SCAN, from cells of slightly less and more volume with the shape and atoms relaxed, at 0 K", "program": "dft", "known_error": "In our tests of r²SCAN on nine mostly stiff crystals without moments, the gap's dE/d ln V was on average 1.0 eV from the measured one and its dE/dP 7 meV per GPa, though a soft crystal's error per GPa can be many times that."}, "notes": ["The remaining notes are on the crystal's structure and ground state.", "The gap in r²SCAN is typically 20 to 30% too narrow, by our tests."], "caution": "Some of these results are doubtful; see the notes after them.", "structure": {"cell": {"a": 5.262, "c": 12.742}, "sites": [["Sr", "2b", 0, 0, 0.25], ["Sr", "4f", "1/3", "2/3", 0.6009], ["B", "2c", "1/3", "2/3", 0.25], ["P", "2a", 0, 0, 0], ["O", "6h", 0.4845, 0.969, 0.25]], "relaxed_in": "r²SCAN", "starting_structure": "a measured one from the Crystallography Open Database"}, "values": {"gap_slope_with_pressure_meV_per_GPa": 40.3, "gap_slope_with_log_volume_eV": -2.34, "least_direct_gap_slope_with_log_volume_eV": 0.87, "hydrostatic_bulk_modulus_GPa": 58.2}, "ground_state": {"method": "r²SCAN", "program": "dft", "energy_above_hull_meV_per_atom": 0, "band_gap_eV": 2.57, "magnetic_order": "none"}, "notes_on_the_results": {"notes": ["With 2% less and more volume (steps of 0.02 in ln V), and the shape and atoms relaxed, the pressure changes by +1.21 and −1.12 GPa, which is a bulk modulus of 58.2 GPa. Each 1% of volume changes a by 0.23% and c by 0.54%.", "The r²SCAN gap changes by +46 meV when squeezed and by −48 meV when stretched, so dE/d ln V is −2.34 eV and dE/dP is 40.3 meV per GPa.", "The least direct gap changes by −18 meV when squeezed and by +17 meV when stretched, so its dE/d ln V is 0.87 eV and its dE/dP is −14.9 meV per GPa.", "A slope of under 1 eV in the volume is within the method's error, so even its sign is unsure."]}, "run_times": {"this_property": ["r²SCAN relaxation in a fixed cell, 5 runs (16 atoms, 147 k-points): from 5 s to 10 s (both of those: 1 step) on 16 vCPUs (AMD EPYC), summing to 41 s.", "r²SCAN single point with band energies, 3 runs (16 atoms, 50 k-points, bands at 28 k-points): 12 to 15 s each on 4 vCPUs (AMD EPYC), summing to 42 s.", "Together these used 14 vCPU-minutes."]}}